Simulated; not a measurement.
{"material": "amorphous HfAl₂O₅", "defect": "Bi in place of Al", "method": "These results are calculated by density functional theory, in the hybrid HSE06 unless a key names another functional. The film is modelled by 6 periodic cells, with no surface, which were chosen from 8 for a low energy and a wide gap. First the learned potential PET-MAD-S 1.6 quenched them from the melt at about 70 K/ps, with springs to keep hot anions from pairing. r²SCAN then aged each by keeping whichever of over 100 local disturbances lowered it, and r²SCAN+rVV10 relaxed it to zero stress. Plain r²SCAN then relaxed its atoms once more. Each site is a random Al atom of a cell. The film only relaxes about the defect, and isn't melted or annealed with it, so an impurity that was there during growth may be bonded otherwise. Our plane-wave PAW DFT code relaxed each charge at fixed volume and spin, first in r²SCAN (500 eV) from distorted starts and from the neighbouring charges' structures, and then in HSE06 (450 eV) from the best of those, at the k-point (¼, ¼, ¼), with Γ too for the band edges. Spin–orbit coupling and zero-point motion are left out. Charged cells have Kumagai and Oba's correction, and vertical levels that of Gake et al., both in our own code, with the film's dielectric constants from perturbation theory in r²SCAN, at Γ in one to three of its cells.", "known_error": "In our tests, mostly on vacancies, H and main-group guests in oxides and nitrides, a site's thermodynamic level in HSE06 moved by 0.05 eV in VASP at the same structures (root mean square), by 0.2 in a cell four times as large, and by 0.2 with 60% more starts, which moved a mean of six sites by 0.1. Most hardly moved, and a few by 1 eV or more. Those starts moved HSE06's vertical levels by 0.4 eV, and formation energies in both HSE06 and r²SCAN by 0.2, apart from two sites in Si₃N₄. Where we compared them, HSE06's gaps of such cells lay from about 1.5 eV under measured ones (SiO₂ and AlN) to about 1 over (Nb₂O₅), so whether a level near an edge is in a real film's gap isn't settled.", "check_against_measurements": "In HSE06, eleven vertical levels in amorphous oxides were 0.9 eV from measured absorption, photoemission and detrapping energies (root mean square), which misses our bar of 0.6, though an absorption also has the attraction that these leave out. The error in a change was 1.2 eV, against 2.1 for predicting none. HSE06's thermodynamic levels in two silicate glasses failed against redox potentials in melts: under 80% of pairs were in order, and changes were worse than predicting none. A melt compensates each charge and these cells don't, and the errors follow the defect's charge, by about 1 eV for each unit.", "definitions": "A level is the Fermi level at which two relaxed charges are equal in energy, whatever barrier lies between them. A vertical level keeps the atoms of its first charge, and has no attraction between electron and hole. Each method's edges are its own highest filled and lowest empty levels of the same cell with nothing added. They can be tail states, and they and the film's own traps can lie on the miscoordinated atoms that a fast quench leaves. U is the level at which a charge gains an electron less that at which it loses one. It is given only at sites where every carrier is on or beside the defect, and the spin on the Bi changes in both steps with no bond between anions made or broken, so its mean needn't be the difference of the mean levels. A carrier counts as spread if under about half of it lies in a sphere of 15 atoms' volume. So small a cell can't hold a shallow, hydrogen-like state. A state with no unpaired electron is spin-restricted. Each method has its own state of each charge, which is the lowest that it found, except that one with a spread carrier has to be 0.7 eV lower to count, and one with a carrier trapped elsewhere 0.5 eV. Charges that weren't tried can be lower, as the film itself can trap further carriers. A bond is any contact within 0.45 Å of the covalent radii's sum that no third atom bridges at over 80°. Formation energies have the Fermi level at the method's own valence edge, and exchange atoms with rhombohedral Bi and fcc Al. They leave out what the glass itself gained, where undoing the defect shows a gain. If the Bi held all the change, its formal valence would be the charge plus 3. An atom's spin or share is that in its Voronoi cell.", "charges_tried": ["+2", "+1", "0", "−1"], "site": "3 of 6", "place_angstrom": [0.82, 0.79, 4.53], "bonds_of_the_Al_that_was_there_in_r2scan": "O at 1.76, O at 1.84, O at 1.85, O at 1.89, O at 1.94 Å", "the_host_cells_atoms_by_number_of_bonds_in_r2scan": {"Al": {"4": 9, "5": 15, "6": 4}, "Hf": {"6": 4, "7": 8, "8": 2}, "O": {"2": 1, "3": 47, "4": 22}}, "structure_before_relaxing_made_from_the_r2scan_host": {"lattice_angstrom": [[10.481, 0.263, -0.038], [0.264, 10.59, -0.136], [-0.039, -0.135, 10.837]], "positions_angstrom": {"Al1": [2.54, 3.18, 4.39], "Al2": [7.61, 3.88, 3.61], "Al3": [4.09, 4.8, 6.17], "Al4": [2.14, 8.14, 10.09], "Al5": [4.67, 5.15, 3.28], "Al6": [9.76, 1.92, 10.57], "Al7": [1.59, 0.49, 8.94], "Al8": [3.72, 10.26, 3.5], "Al9": [9.7, 6.68, 6.04], "Al10": [6.31, 9.16, 2.06], "Al11": [3.95, 3.42, 10.56], "Al12": [9.69, 4.06, 1.84], "Al13": [10.24, 7.91, 8.89], "Al14": [7.59, 6.3, 1.47], "Al15": [4.96, 1.39, 8.42], "Al16": [0.6, 8.87, 3.81], "Al17": [2.54, 2.82, 7.79], "Al18": [7.03, 5.8, 5.54], "Al19": [2.71, 5.88, 8.88], "Al20": [3.35, 7.82, 2.44], "Al21": [9.65, 8.5, 0.91], "Al22": [8.26, 8.24, 3.76], "Al23": [1.1, 8.61, 6.72], "Al24": [1.73, 5.48, 1.15], "Al25": [1.81, 6.0, 4.28], "Al26": [3.59, 10.35, 6.35], "Al27": [10.05, 3.88, 5.13], "Hf28": [7.59, 8.49, 7.12], "Hf29": [4.67, 6.72, 10.85], "Hf30": [1.92, 1.95, 1.38], "Hf31": [9.55, 1.03, 7.12], "Hf32": [7.17, 3.52, 10.49], "Hf33": [4.58, 7.74, 7.24], "Hf34": [7.5, 0.05, 9.79], "Hf35": [8.48, 0.85, 2.29], "Hf36": [7.74, 6.49, 9.3], "Hf37": [5.11, 1.92, 2.23], "Hf38": [4.42, 10.18, 0.06], "Hf39": [10.28, 4.29, 8.42], "Hf40": [7.05, 3.12, 7.06], "Hf41": [6.4, 0.3, 5.38], "O42": [5.92, 7.19, 5.9], "O43": [7.96, 4.56, 1.71], "O44": [9.86, 8.2, 7.03], "O45": [2.31, 8.97, 3.36], "O46": [3.54, 5.99, 7.27], "O47": [9.78, 6.16, 9.02], "O48": [5.51, 3.45, 0.78], "O49": [1.46, 7.47, 8.39], "O50": [1.8, 4.37, 8.51], "O51": [10.19, 2.38, 1.48], "O52": [0.83, 7.2, 5.14], "O53": [5.82, 8.59, 0.39], "O54": [3.98, 3.45, 3.28], "O55": [5.61, 10.54, 9.31], "O56": [8.08, 6.46, 7.06], "O57": [5.83, 0.27, 1.38], "O58": [9.23, 0.88, 9.25], "O59": [10.29, 5.06, 6.48], "O60": [0.83, 10.07, 7.77], "O61": [8.57, 6.69, 4.64], "O62": [2.51, 3.87, 0.84], "O63": [0.13, 5.12, 1.5], "O64": [9.0, 2.91, 7.6], "O65": [8.76, 10.03, 0.68], "O66": [7.3, 4.57, 8.74], "O67": [1.02, 1.2, 10.51], "O68": [7.99, 1.82, 0.42], "O69": [9.35, 3.62, 10.21], "O70": [10.23, 0.31, 3.19], "O71": [5.78, 4.56, 6.37], "O72": [2.15, 6.3, 10.61], "O73": [7.14, 7.6, 2.54], "O74": [0.38, 8.28, 10.57], "O75": [5.58, 1.7, 6.75], "O76": [7.02, 2.29, 3.01], "O77": [7.91, 10.47, 7.52], "O78": [7.94, 1.5, 5.73], "O79": [4.77, 8.89, 3.0], "O80": [2.9, 8.75, 6.54], "O81": [3.98, 2.82, 8.86], "O82": [4.47, 6.33, 1.99], "O83": [0.94, 2.09, 8.15], "O84": [2.09, 6.49, 2.61], "O85": [7.81, 9.14, 5.25], "O86": [3.59, 5.64, 4.64], "O87": [0.47, 9.8, 5.34], "O88": [3.74, 1.65, 11.16], "O89": [6.23, 7.64, 8.49], "O90": [0.09, 1.95, 5.62], "O91": [8.02, 4.15, 5.43], "O92": [2.73, 9.84, 9.73], "O93": [4.16, 5.06, 9.86], "O94": [9.83, 8.37, 2.75], "O95": [8.5, 8.55, 9.11], "O96": [3.12, 0.86, 7.83], "O97": [5.28, 9.72, 6.41], "O98": [4.96, 0.77, 4.01], "O99": [6.61, 2.11, 9.07], "O100": [3.21, 0.46, 2.07], "O101": [6.57, 5.88, 0.04], "O102": [3.09, 3.32, 6.12], "O103": [1.64, 2.03, 3.42], "O104": [3.3, 8.44, 0.77], "O105": [1.22, 4.37, 4.44], "O106": [2.6, 0.41, 5.05], "O107": [7.59, 10.04, 3.11], "O108": [8.67, 7.14, 0.4], "O109": [3.78, 7.56, 9.22], "O110": [6.33, 5.11, 3.8], "O111": [9.38, 3.67, 3.52], "Bi112": [0.82, 0.79, 4.53]}}, "gap_in_hse06_ev": 5.73, "gap_in_r2scan_ev": 4.53, "levels": [{"charges": "+2/+1", "above_valence_edge_in_hse06_ev": 2.04, "below_conduction_edge_in_hse06_ev": 3.69, "above_valence_edge_in_r2scan_ev": 1.15}, {"charges": "+1/0", "above_valence_edge_in_hse06_ev": 1.76, "below_conduction_edge_in_hse06_ev": 3.97, "above_valence_edge_in_r2scan_ev": 0.87}, {"charges": "0/−1", "above_valence_edge_in_hse06_ev": 3.72, "below_conduction_edge_in_hse06_ev": 2.01, "above_valence_edge_in_r2scan_ev": 2.92}, {"charges": "+2/0", "above_valence_edge_in_hse06_ev": 1.9, "below_conduction_edge_in_hse06_ev": 3.83, "above_valence_edge_in_r2scan_ev": 1.01}], "vertical_levels": [{"from_charge": "+2", "to_charge": "+1", "above_valence_edge_in_hse06_ev": 3.5, "below_conduction_edge_in_hse06_ev": 2.23}, {"from_charge": "+1", "to_charge": "+2", "above_valence_edge_in_hse06_ev": 0.59, "below_conduction_edge_in_hse06_ev": 5.14}, {"from_charge": "+1", "to_charge": "0", "above_valence_edge_in_hse06_ev": 3.15, "below_conduction_edge_in_hse06_ev": 2.58}, {"from_charge": "0", "to_charge": "+1", "above_valence_edge_in_hse06_ev": 0.17, "below_conduction_edge_in_hse06_ev": 5.56}, {"from_charge": "0", "to_charge": "−1", "above_valence_edge_in_hse06_ev": 5.17, "below_conduction_edge_in_hse06_ev": 0.56}, {"from_charge": "−1", "to_charge": "0", "above_valence_edge_in_hse06_ev": 2.33, "below_conduction_edge_in_hse06_ev": 3.4}], "u_by_charge_in_hse06_ev": {"+1": -0.28, "0": 1.96}, "states_in_hse06": [{"charge": "+2", "unpaired_electrons": 0, "lowest_of_the_charges_tried_at_fermi_levels": "below 1.90 eV", "formation_energy_in_r2scan_ev": 4.98, "correction_included_in_hse06_ev": 0.93, "bonds_of_the_added_Bi": "O at 1.97, O at 2.00, O at 2.02, O at 2.03, O at 2.11, O at 2.37 Å", "other_minima": [{"uncorrected_energy_over_this_in_hse06_ev": 0.12, "unpaired_electrons": 0}], "unpaired_electrons_tried_in_either_method": [0], "starts": {"HSE06": 2, "r²SCAN": 22}, "largest_force_ev_per_angstrom": 0.03, "relaxed_positions_of_atoms_that_moved_over_0.15_angstrom": {"Al8": [3.85, 10.34, 3.49], "Al9": [9.72, 6.51, 6.0], "Al12": [10.0, 4.24, 2.32], "Al16": [0.81, 8.12, 3.73], "Al25": [1.88, 5.8, 4.22], "Al27": [9.48, 3.45, 5.55], "Hf28": [7.67, 8.36, 7.08], "Hf31": [9.35, 0.95, 7.29], "Hf35": [8.1, 0.78, 2.23], "Hf40": [6.89, 3.22, 7.19], "O43": [8.15, 4.59, 1.88], "O44": [9.91, 8.05, 7.0], "O45": [2.21, 9.22, 3.26], "O51": [10.48, 2.84, 1.39], "O52": [0.84, 6.88, 5.11], "O59": [10.31, 4.86, 6.34], "O60": [0.8, 10.11, 7.62], "O63": [0.1, 5.38, 1.61], "O64": [8.98, 2.98, 7.4], "O65": [8.6, 9.94, 0.63], "O67": [0.96, 1.07, 10.56], "O69": [9.3, 3.6, 10.03], "O70": [9.93, 0.56, 2.86], "O82": [4.26, 6.31, 2.0], "O84": [1.93, 6.82, 2.75], "O87": [0.42, 9.31, 5.13], "O90": [0.08, 1.69, 5.76], "O91": [7.79, 4.11, 5.46], "O100": [3.36, 0.5, 2.02], "O103": [1.79, 1.85, 3.37], "O105": [1.36, 4.26, 3.77], "O106": [2.73, 0.36, 5.11], "O107": [7.45, 9.94, 3.17], "O111": [9.36, 3.52, 3.78], "Bi112": [0.75, 0.43, 4.38]}}, {"charge": "+1", "unpaired_electrons": 1, "carriers": "on or beside the defect", "formation_energy_in_r2scan_ev": 6.14, "correction_included_in_hse06_ev": 0.36, "bonds_of_the_added_Bi": "O at 2.06, O at 2.07, O at 2.14, O at 2.15, O at 2.27 Å", "atoms_with_most_spin": [{"atom": "Bi112", "spin": 0.22}, {"atom": "O87", "spin": 0.2, "from_the_added_atom_angstrom": 2.1, "bonds": "Al at 1.83, Al at 1.94, Bi at 2.14 Å"}, {"atom": "O70", "spin": 0.16, "from_the_added_atom_angstrom": 2.1, "bonds": "Hf at 1.92, Bi at 2.06 Å"}, {"atom": "O90", "spin": 0.13, "from_the_added_atom_angstrom": 2.1, "bonds": "Al at 1.81, Bi at 2.07, Hf at 2.21 Å"}], "unpaired_electrons_tried_in_either_method": [1], "starts": {"HSE06": 3, "r²SCAN": 20}, "largest_force_ev_per_angstrom": 0.031, "relaxed_positions_of_atoms_that_moved_over_0.15_angstrom": {"Al1": [2.64, 3.05, 4.44], "Al12": [9.75, 4.2, 1.9], "Al16": [0.8, 8.15, 3.79], "Al25": [1.89, 5.77, 4.33], "Hf31": [9.4, 1.05, 7.23], "Hf35": [8.05, 0.77, 2.15], "O51": [10.43, 2.74, 1.31], "O52": [0.87, 6.91, 5.15], "O60": [0.84, 10.16, 7.56], "O63": [0.12, 5.32, 1.59], "O65": [8.51, 9.88, 0.59], "O70": [9.89, 0.51, 2.63], "O84": [1.98, 6.62, 2.76], "O87": [0.35, 9.3, 5.14], "O103": [1.78, 2.03, 3.29], "O105": [1.26, 4.18, 4.45], "O106": [2.76, 0.45, 5.07], "O107": [7.47, 9.93, 3.15], "Bi112": [0.62, 0.54, 4.31]}}, {"charge": "0", "unpaired_electrons": 0, "carriers": "on or beside the defect", "lowest_of_the_charges_tried_at_fermi_levels": "above 1.90 eV and below 3.72 eV", "formation_energy_in_r2scan_ev": 7.01, "bonds_of_the_added_Bi": "O at 2.17, O at 2.18, O at 2.23, O at 2.41, O at 2.51 Å", "other_minima": [{"uncorrected_energy_over_this_in_hse06_ev": 0.17, "unpaired_electrons": 0}], "unpaired_electrons_tried_in_either_method": [0, 2], "starts": {"HSE06": 3, "r²SCAN": 37}, "largest_force_ev_per_angstrom": 0.037, "relaxed_positions_of_atoms_that_moved_over_0.15_angstrom": {"Al1": [2.03, 2.4, 4.93], "Al14": [7.76, 6.34, 1.43], "Al16": [0.83, 8.21, 3.84], "Al21": [9.67, 8.84, 0.91], "Al25": [1.85, 5.63, 4.26], "Hf34": [7.47, 0.06, 9.61], "Hf35": [7.95, 0.67, 1.91], "Hf40": [7.0, 3.29, 7.18], "O51": [10.32, 2.58, 1.41], "O52": [0.89, 6.88, 5.09], "O54": [3.99, 3.42, 3.11], "O60": [0.92, 10.14, 7.6], "O63": [0.11, 5.21, 1.66], "O65": [8.19, 9.8, 0.35], "O68": [7.99, 1.84, 0.27], "O70": [9.82, -0.03, 1.76], "O74": [0.35, 8.38, 10.45], "O75": [5.72, 1.73, 6.74], "O78": [8.28, 1.24, 5.49], "O87": [0.43, 9.47, 5.09], "O90": [0.31, 1.98, 5.67], "O95": [8.5, 8.53, 8.93], "O102": [3.02, 3.22, 6.24], "O103": [1.5, 1.74, 3.34], "O105": [1.2, 4.05, 4.49], "O106": [2.78, 0.62, 5.13], "O107": [7.56, 9.88, 3.09], "O108": [8.76, 7.27, 0.37], "Bi112": [-0.25, 0.63, 3.98]}}, {"charge": "−1", "unpaired_electrons": 1, "carriers": "on or beside the defect", "lowest_of_the_charges_tried_at_fermi_levels": "above 3.72 eV", "formation_energy_in_r2scan_ev": 9.92, "correction_included_in_hse06_ev": -0.11, "bonds_of_the_added_Bi": "O at 2.24, O at 2.29, O at 2.39, O at 2.39 Å", "atoms_with_most_spin": [{"atom": "Bi112", "spin": 0.46}, {"atom": "Hf35", "spin": 0.16, "from_the_added_atom_angstrom": 3.0, "bonds": "O at 2.00, O at 2.02, O at 2.03, O at 2.09, O at 2.16, O at 2.25 Å"}], "unpaired_electrons_tried_in_either_method": [1], "starts": {"HSE06": 1, "r²SCAN": 35}, "largest_force_ev_per_angstrom": 0.046, "relaxed_positions_of_atoms_that_moved_over_0.15_angstrom": {"Al1": [1.97, 2.44, 4.96], "Al16": [0.79, 8.26, 3.96], "Al21": [9.64, 8.82, 0.91], "Al25": [1.88, 5.64, 4.27], "Hf34": [7.45, 0.01, 9.63], "Hf35": [7.97, 0.71, 1.96], "O51": [10.27, 2.52, 1.44], "O52": [0.88, 6.85, 5.1], "O54": [4.08, 3.5, 3.08], "O65": [8.16, 9.78, 0.4], "O68": [7.96, 1.8, 0.26], "O70": [9.84, -0.02, 1.64], "O87": [0.34, 9.41, 5.23], "O90": [0.24, 1.98, 5.63], "O102": [3.02, 3.22, 6.25], "O105": [1.21, 4.11, 4.58], "O106": [2.71, 0.63, 5.11], "Bi112": [-0.06, 0.56, 3.73]}}]}